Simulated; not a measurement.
{"formula": "Y3Ta2N6", "space_group": "I4/mmm", "property": "shifts of the vibrations at Γ with pressure", "method": {"name": "harmonic modes at Γ, from force constants by perturbation theory in r²SCAN, in cells with 2% less and more volume, with the shape and atoms relaxed", "program": "The DFT code, with our own scripts for the modes and their slopes", "known_error": "In our only test on a metal, Sb, the slope was nearly twice the measured one, while in 14 insulators without moments, half of 62 measured slopes, all under 10 cm⁻¹ per GPa, were met within 0.4."}, "notes": ["A Grüneisen parameter is −d ln ν/d ln V, and a slope is that times the frequency over the bulk modulus, both at zero pressure and 0 K.", "Under 50 cm⁻¹ neither a Grüneisen parameter nor a slope counts as a value, since a small error in the forces can change them much.", "In our tests, two codes' Grüneisen parameters differed by up to 0.15 for lines above 170 cm⁻¹, and mostly by up to 0.4 for those from 90 to 150, and none under 90 was compared. For a line near 90 cm⁻¹ that pressure softens fast, they were −5.9 and −4.4.", "In our tests on 20 non-magnetic metals in r²SCAN, 1.5 times the k-points along each axis changed the highest line's Grüneisen parameter by 3% or less in 18, and by 10 and 14% in the other two.", "The k-points can move a metal's low modes far: in our tests a denser mesh raised one by half in one metal, and made a large imaginary one real in another.", "Wavevectors q are in the reciprocal axes of the conventional cell.", "The values leave out spin–orbit coupling."], "caution": "Some of these results are doubtful; see the notes after them.", "values": {"highest_mode_slope_cm-1_per_GPa": 3.9, "highest_mode_gruneisen_parameter": 0.89, "least_gruneisen_parameter_of_modes_from_50_cm-1": 0.18, "modes": [{"frequency_cm-1": 29, "symmetry": "Eg", "allowed_in": "Raman", "gruneisen_parameter": null, "slope_cm-1_per_GPa": null, "kinetic_energy_and_motion": "Y 84%"}, {"frequency_cm-1": 48, "symmetry": "Eu", "allowed_in": "infrared", "gruneisen_parameter": null, "slope_cm-1_per_GPa": null, "kinetic_energy_and_motion": "Y 59%, N 37%"}, {"frequency_cm-1": 104, "symmetry": "Eg", "allowed_in": "Raman", "gruneisen_parameter": 2.6, "slope_cm-1_per_GPa": 1.4, "kinetic_energy_and_motion": "Ta 74%, N 24%"}, {"frequency_cm-1": 130, "symmetry": "A1g", "allowed_in": "Raman", "gruneisen_parameter": 1.4, "slope_cm-1_per_GPa": 0.9, "kinetic_energy_and_motion": "Ta 86%"}, {"frequency_cm-1": 137, "symmetry": "Eu", "allowed_in": "infrared", "gruneisen_parameter": 2.4, "slope_cm-1_per_GPa": 1.7, "kinetic_energy_and_motion": "Y 80%"}, {"frequency_cm-1": 156, "symmetry": "A2u", "allowed_in": "infrared", "gruneisen_parameter": 3.8, "slope_cm-1_per_GPa": 3.2, "kinetic_energy_and_motion": "Y 62%, Ta 29%"}, {"frequency_cm-1": 208, "symmetry": "A2u", "allowed_in": "infrared", "gruneisen_parameter": 1.78, "slope_cm-1_per_GPa": 2.0, "kinetic_energy_and_motion": "Y 99%"}, {"frequency_cm-1": 213, "symmetry": "Eu", "allowed_in": "infrared", "gruneisen_parameter": 0.83, "slope_cm-1_per_GPa": 0.9, "kinetic_energy_and_motion": "N 57%, Ta 22%, Y 21%"}, {"frequency_cm-1": 220, "symmetry": "A1g", "allowed_in": "Raman", "gruneisen_parameter": 1.94, "slope_cm-1_per_GPa": 2.2, "kinetic_energy_and_motion": "Y 89%"}, {"frequency_cm-1": 278, "symmetry": "B2u", "allowed_in": "neither Raman nor infrared", "gruneisen_parameter": 1.69, "slope_cm-1_per_GPa": 2.5, "kinetic_energy_and_motion": "N 100%"}, {"frequency_cm-1": 285, "symmetry": "Eu", "allowed_in": "infrared", "gruneisen_parameter": 2.06, "slope_cm-1_per_GPa": 3.1, "kinetic_energy_and_motion": "N 82%, Ta 16%"}, {"frequency_cm-1": 292, "symmetry": "Eg", "allowed_in": "Raman", "gruneisen_parameter": 0.18, "slope_cm-1_per_GPa": 0.3, "kinetic_energy_and_motion": "N 75%"}, {"frequency_cm-1": 315, "symmetry": "Eg", "allowed_in": "Raman", "gruneisen_parameter": 2.1, "slope_cm-1_per_GPa": 3.5, "kinetic_energy_and_motion": "N 93%"}, {"frequency_cm-1": 349, "symmetry": "B1g", "allowed_in": "Raman", "gruneisen_parameter": 1.73, "slope_cm-1_per_GPa": 3.2, "kinetic_energy_and_motion": "N 100%"}, {"frequency_cm-1": 392, "symmetry": "A2u", "allowed_in": "infrared", "gruneisen_parameter": 0.89, "slope_cm-1_per_GPa": 1.8, "kinetic_energy_and_motion": "N 81%, Ta 18%"}, {"frequency_cm-1": 441, "symmetry": "A1g", "allowed_in": "Raman", "gruneisen_parameter": 1.19, "slope_cm-1_per_GPa": 2.8, "kinetic_energy_and_motion": "N 95%"}, {"frequency_cm-1": 705, "symmetry": "Eg", "allowed_in": "Raman", "gruneisen_parameter": 1.62, "slope_cm-1_per_GPa": 6.1, "kinetic_energy_and_motion": "N 98%; stretches Ta–N"}, {"frequency_cm-1": 706, "symmetry": "Eu", "allowed_in": "infrared", "gruneisen_parameter": 1.65, "slope_cm-1_per_GPa": 6.2, "kinetic_energy_and_motion": "N 98%; stretches Ta–N"}, {"frequency_cm-1": 771, "symmetry": "A2u", "allowed_in": "infrared", "gruneisen_parameter": 1.15, "slope_cm-1_per_GPa": 4.7, "kinetic_energy_and_motion": "N 96%; stretches Ta–N"}, {"frequency_cm-1": 823, "symmetry": "A1g", "allowed_in": "Raman", "gruneisen_parameter": 0.89, "slope_cm-1_per_GPa": 3.9, "kinetic_energy_and_motion": "N 98%; stretches Ta–N"}], "bulk_modulus_GPa": 189, "percent_change_of_axes_for_1_percent_of_volume": {"a": 0.31, "c": 0.39}}, "structure": {"cell": {"a": 3.992, "c": 18.95}, "sites": [["Y", "2a", 0, 0, 0], ["Y", "4e", 0, 0, 0.1793], ["Ta", "4e", 0, 0, 0.399], ["N", "4e", 0, 0, 0.2972], ["N", "8g", 0, 0.5, 0.0834]], "relaxed_in": "r²SCAN", "starting_structure": "a guess, made by putting other elements into another crystal's structure, and relaxing or resizing it with learned potentials"}, "ground_state": {"method": "r²SCAN", "program": "dft", "energy_above_hull_meV_per_atom": 115, "magnetic_order": "none"}, "notes_on_the_results": {"notes": ["The line at 29 cm⁻¹ would turn imaginary within the range of volume, so its slope holds only close to the relaxed crystal.", "If it's really a metal, free electrons largely hide the infrared lines.", "Its harmonic spectrum, by frozen waves, has a mode of 161i cm⁻¹ at q = (1/2, 1/2, 0), so the crystal may distort at 0 K, and all of this is for the undistorted structure."]}, "run_times": {"this_property": ["r²SCAN relaxation in a fixed cell, 5 runs (11 atoms, 675 k-points): from 7 s to 21 s (both of those: 4 steps) on 16 vCPUs, summing to 60 s.", "r²SCAN DFPT Γ-point phonons with their ground state, 3 runs (11 atoms, 675 k-points): 14 to 21 min each on 16 vCPUs, summing to 54 min.", "Together these used 15 vCPU-hours."]}}